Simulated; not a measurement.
{"formula": "Mg2ZnN2", "space_group": "I4/mmm", "property": "point defect", "of": {"defect": "N on Zn's site"}, "method": {"name": "r²SCAN supercell at one k-point, searched from several starting structures in PBEsol, relaxed in VASP, given its energies by single points in our DFT code, corrected for its size, and set against HSE06's band edges", "program": "VASP 6.6.1 for the supercells' structures, with our DFT code for their energies, our DFT code for the band edges and the permittivity, and pydefect 0.10.1 for the correction", "known_error": "This sort of defect wasn't checked systematically, but donors' levels deeper than 0.1 eV were 0.4 eV from measured ones on average, and anion vacancies' 0.6 eV; formation energies were 0.5 eV off for Schottky and Frenkel pairs, nearly all in halides, and a like calculation of neutral oxygen vacancies was 0.8 eV off. All those tests but the oxygen vacancies' had VASP's energies for the supercells, and not our DFT code's. The cells weren't relaxed again in our DFT code, which would usually change the energies only slightly."}, "notes": ["Charges from +3 to +1 were calculated, in a supercell of 65 atoms whose images lie 10.0 Å apart. There, at one mean-value k-point, away from Γ, VASP relaxed nine defect structures with PBEsol, and then, with r²SCAN, the best at each charge that the defect held. A relaxation stops, often at its first step in the second functional, once it is predicted to gain under 4 meV more in the first or 8 meV in the second, and that gain is counted. One that runs out of steps may have up to 50 meV left. The size correction (after Kumagai and Oba) uses a static permittivity of 11.7 to 12.7 by axis."], "caution": "Some of these results are doubtful; see the notes after them.", "structure": {"cell": {"a": 3.128, "c": 12.132}, "sites": [["Mg", "4e", 0, 0, 0.3277], ["Zn", "2a", 0, 0, 0], ["N", "4e", 0, 0, 0.1504]], "relaxed_in": "r²SCAN", "starting_structure": "a calculated one, made by putting other elements into a structure from the Materials Project or the Crystallography Open Database and relaxing it with the learned potential PET-OMat"}, "values": {"host_band_gap_eV": 1.33, "stable_charges": [3, 1], "further_charges_may_be_stable": true, "transition_levels": [{"charges": "+3/+1", "above_valence_band_eV": 0.42, "below_conduction_band_eV": 0.91}], "formation_energy_with_fermi_level_at_valence_band_top_eV": {"+3": 0.25, "+2": 0.75, "+1": 1.09}, "formation_energy_with_fermi_level_in_mid_gap_eV": 1.75, "growth_for_these_energies": {"chemical_potentials_from_elements_at_0_K_eV": {"N": -0.31, "Zn": 0.0}, "in_equilibrium_with": ["the phases into which the crystal would decompose, in its place", "elemental Zn", "solid Mg₃N₂ from the Materials Project", "solid Mg₅Zn₄N₆ from our own calculations"]}}, "ground_state": {"method": "r²SCAN", "program": "our DFT code", "energy_above_hull_meV_per_atom": 62, "magnetic_order": "none"}, "notes_on_the_results": {"notes": ["Aligned by the mean electrostatic potential, HSE06's valence-band top lies 0.57 eV below r²SCAN's, and its conduction-band bottom 0.01 eV above r²SCAN's, whose gap is 0.75 eV with the supercell's settings. Unless it is said below, a deep level stays put while those edges move, so its depth changes by that edge's shift.", "The formation energies and levels are from single points in our DFT code with r²SCAN, at the same k-point, on the structures that VASP relaxed: the perfect cell's and the defect's at charges of +3, +2 and +1. The elements' energies are our DFT code's too, as the chemical potentials are. The structures, the spins, the orbitals that decide which states count, the band masses and the relaxation that follows a capture are VASP's. So are r²SCAN's own gap and band edges above.", "The level (+3/+1) takes more than one electron at once, but there the charge +2 lies 0.08 eV higher, so near that a negative U isn't shown.", "At a charge of +3, it has 2 N at 1.18 Å, where Zn had 2 N at 1.82 Å, and lies 0.5 Å off the site, and one N atom has moved 1.1 Å towards the defect's site. At a charge of +1, it has 2 N at 1.31 to 1.36 Å, where Zn had 2 N at 1.82 Å, and lies 0.6 Å off the site, and one N atom has moved 1.6 Å towards the defect's site.", "By these energies the crystal can't form from N₂ at 1000 K and 1 bar (−1.03 eV for N), so, of the growths that its competing phases allow, the one that needs the least of that gas is taken, whether or not it is the best. These energies put the crystal 45 meV per atom above its competing phases of other formulas, so it is taken as level with them, which narrows the chemical potentials' range or fixes them.", "At a charge of +3 the defect can capture an electron from the conduction-band bottom, which frees 0.83 eV. Its luminescence isn't settled, since with the atoms held the charge of +2 didn't stay on the defect, so these numbers are only for information. The atoms then move, by 3.6 amu^½ Å in mass-weighted distance, and give 0.50 eV to phonons, so the emission peaks at 0.33 eV. Of that relaxation, 0.28 eV is the correction for the cell's size, mostly for the ions' polarisation beyond it. The motion and its forces are only those within the cell. By the forces that set off that motion, the phonons' mean energy is 33 meV, and so the Huang–Rhys factor is 15. That makes the band 0.30 eV wide at half its height in the cold, and 0.40 eV at 300 K. The two states' parabolas cross 0.06 eV up, which is the classical barrier to capture without light. Any error in HSE06's gap passes into these energies. This capture is at the level (+3/+2), 0.50 eV above the valence-band top and 0.83 eV below the conduction-band bottom. That isn't among the levels above, since the state at a charge of +2 misses being stable by 0.08 eV where it comes nearest. In that state, with one unpaired electron and 77% of the atoms' spin on three N, it has 2 N at 1.23 to 1.28 Å, where Zn had 2 N at 1.82 Å, and lies 0.6 Å off the site, and one N atom has moved 1.6 Å towards the defect's site.", "No run was made at a negative charge, since the search stops where PBEsol shows no level of the defect's own for more electrons, so such a state isn't ruled out. No search was made for a distortion that traps its electron on the host's atoms, and one so light is taken to stay free.", "No charge more negative than +1 was calculated. The defect may rearrange again to take more carriers, so which of those are stable isn't known.", "These numbers aren't settled, and are only for information. With the Fermi level at the valence-band top, the formation energy came out at 2.38 eV at a charge of 0. Counted from the valence-band top, the runs put the level (+1/0) at 1.29 eV.", "The size correction reaches 1.5 eV, so the energy at a charge of +3 is less sure. The level (+3/+1) lies inside r²SCAN's own valence band, and would leave the gap if it moved with that edge to HSE06's. Only the nearest neighbours are listed, so longer bonds may be left out.", "The remaining notes are on the crystal's structure and ground state.", "The crystal lies 62 meV per atom above another structure of this formula, one from our own calculations in space group I4/mmm too but with its atoms arranged differently.", "At its size, the gap in r²SCAN is typically 20 to 40% too narrow, by our tests, and can be under half the real one."]}, "run_times": {"this_property": ["Our DFT code, r²SCAN single point (5 atoms, 144 k-points): 3 s on 4 vCPUs (Intel Xeon Platinum 8488C).", "Our DFT code, HSE06 single point with band energies (5 atoms, 243 k-points, bands at 2 k-points): 17 s on 16 vCPUs (Intel Xeon).", "Our DFT code, r²SCAN single point with band energies (5 atoms, 486 k-points, bands at 4 k-points): 3 s on 4 vCPUs (Intel Xeon 6975P-C).", "Our DFT code, r²SCAN DFPT Γ-point phonons, permittivity and Born charges with their ground state (5 atoms, 400 k-points, further k-points of its own for the field's response): 14 s on 16 vCPUs (AMD EPYC).", "pydefect, finite-size charge corrections, 14 runs: 2 to 3 s each on 4 vCPUs (AMD EPYC), summing to 32 s.", "Our DFT code, r²SCAN single point, 4 runs (65 atoms, 1 k-point): from 12 s (charged cell) to 25 s (spin-polarised, charged cell) on 4 vCPUs (Intel Xeon), summing to 66 s.", "Its runs, timed or not, include those on the perfect crystal, and any on an element, but not those behind its hull of competing phases."]}}